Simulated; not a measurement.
{"formula": "ErBe13", "space_group": "Fm-3c", "property": "relaxed structure and formation energy", "method": {"name": "r²SCAN", "program": "our DFT code", "known_error": "On compounds of trivalent lanthanides with 4f in the core in our tests, it missed measured volumes by 1.5% and five formation enthalpies by 0.1 eV per atom on average. Its competing phases and elements may have used one too. Put on one zero, their energies agreed within 0.13 meV per atom in nine of ten, but about one magnetic run in fifty ended in another state."}, "notes": ["A learned potential took the relaxation's first steps, and DFT finished it. No distortion of lower symmetry was looked for, except any that an order of spins or orbitals brings, so the crystal may be unstable against one.", "The hull is built from a list of measured and predicted phases of these elements, in the same method. Most of those were relaxed by a learned potential and then loosely by DFT, which in a few left the potential's cell as it was.", "The states at the Fermi level are averaged over about 0.1 eV.", "A label such as Be1 counts that element's sites, in the structure's order.", "Our list of phases has no other structure of this formula, so none was compared.", "Er is calculated as trivalent, with its 4f electrons held in the core, so their moment and levels are left out. Its PAW file is pslibrary's, regenerated with an added f projector that was set by agreement with VASP."], "values": {"formation_energy_eV_per_atom": -0.2, "energy_above_hull_meV_per_atom": 0, "band_gap_eV": 0.0, "states_at_fermi_level_per_eV_per_atom": 0.17, "unenhanced_sommerfeld_coefficient_mJ_per_K2_per_mol_of_atoms": 0.41, "density_g_per_cm3": 3.62, "volume_Å3_per_atom": 9.33, "magnetic_order_without_4f_moments": "none", "dimensions_of_bonding": 3, "is_polar": false, "nearest_neighbours_Å": {"Be–Be": 2.14, "Er–Be": 2.98}, "neighbours": {"Er": "24 Be at 2.98 Å", "Be1": "12 Be at 2.14 Å [icosahedron]", "Be2": "10 Be at 2.14 to 2.32 Å and 2 Er at 2.98 Å"}, "lowest_mixture_of_other_formulas": [{"formula": "Er2Be17", "space_group": "R-3m", "share_of_atoms": 0.679, "formation_energy_eV_per_atom": -0.158, "structure_is_by_analogy": true}, {"formula": "Be", "share_of_atoms": 0.321}], "energy_above_that_mixture_meV_per_atom": -92}, "measured": ["The measured Néel temperature is 2.8 K, by neutron diffraction (quoted by Vigneron et al., Crystalline Electric Field and Structural Effects in f-Electron Systems, 1980). The calculation holds the 4f electrons of Er in the core, and so leaves out their moments.", "Measured: density 3.543 g/cm³ (X-ray density)."], "structure": {"cell": {"a": 10.147}, "sites": [["Er", "8a", 0.25, 0.25, 0.25], ["Be", "8b", 0, 0, 0], ["Be", "96i", 0, 0.1143, 0.1767]], "relaxed_in": "r²SCAN", "before_relaxation": {"source": "a calculated one from the Materials Project", "space_group": "Fm-3c", "cell": {"a": 10.167}, "sites": [["Er", "8a", 0.25, 0.25, 0.25], ["Be", "8b", 0, 0, 0], ["Be", "96i", 0, 0.1139, 0.1764]]}}, "notes_on_the_results": {"notes": ["The formation energy is relative to hcp Er (with weak ferromagnetic 5d moments in r²SCAN; another order or stacking of that metal may lie slightly lower) and hcp Be.", "The relaxed crystal is itself among the listed phases, one from the Materials Project, and the Materials Project or the COD lists a sample in its space group.", "Formation energies here have false steps from one lanthanide to the next. The energy above the hull mostly cancels these steps. These calculations overstate the lanthanides' contraction. In our r²SCAN tests against measured cells, insulators' volumes were typically 2% too large with Pr or Nd and 1 to 2% too small with Dy to Tm, against 0.5% too large with Y, La or Lu.", "No moments survive from a start with parallel spins."]}, "run_times": {"relaxation_and_ground_state": ["The learned potential PET-OMat, first guess at the structure, which DFT may not use (28 atoms): 12 s on 4 vCPUs (Intel Xeon).", "Our DFT code, r²SCAN single point, 4 runs (28 atoms): from 7 s (5×5×5 k-mesh, light settings) to 10 s (4×4×4 k-mesh, spin-polarised) on 4 vCPUs (AMD EPYC), summing to 35 s.", "Our DFT code, r²SCAN relaxation (28 atoms, 6×6×6 k-mesh, 5 steps): 9 s on 16 vCPUs (AMD EPYC).", "Our DFT code, r²SCAN single point with band energies (28 atoms, 6×6×6 k-mesh, bands at 47 k-points): 7 s on 16 vCPUs (AMD EPYC).", "Together these used 7.4 vCPU-minutes."]}}